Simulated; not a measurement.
{"formula": "Ca3NiCu", "space_group": "P2_1/m", "property": "Bader charges", "method": {"name": "r²SCAN, with Bader's analysis of the density", "program": "our DFT code", "known_error": "In our tests on over 100 crystals, our DFT code's and VASP's mean charges of an element differed by 0.01 e in the median, and by about 0.3 e at most, in perchlorates, where our DFT code's match a calculation with all the electrons."}, "notes": ["Sites are numbered by element in the order of the structure's list, and are given only where an element's atoms differ by 0.05 e or more.", "A Bader charge is not an oxidation state: in a salt it's usually smaller, and in an alloy it also counts how the atoms share the space.", "Our own script averages the atoms' charges, and gives any maximum of the density on a bond between two like atoms of a non-metal or metalloid to those atoms.", "Electrons between the atoms, as in an electride, count as an atom's unless the density has a maximum there."], "caution": "The crystal's structure or ground state is in some doubt; see the notes after the results.", "structure": {"cell": {"a": 7.924, "b": 4.082, "c": 8.441, "beta": 109.45}, "sites": [["Ca", "2e", 0.092, 0.25, 0.2395], ["Ca", "2e", 0.303, 0.25, 0.923], ["Ca", "2e", 0.6521, 0.25, 0.4103], ["Ni", "2e", 0.0419, 0.25, 0.5601], ["Cu", "2e", 0.6335, 0.25, 0.8012]], "relaxed_in": "r²SCAN", "starting_structure": "a calculated one from the Alexandria database"}, "values": {"mean_charges_e": {"Ca": 1.21, "Ni": -1.45, "Cu": -2.19}, "charges_of_unlike_sites_e": {"Ca1": 1.22, "Ca2": 1.15, "Ca3": 1.27}, "mean_basin_volumes_Å3": {"Ca": 17.6, "Ni": 29.5, "Cu": 46.5}}, "ground_state": {"method": "r²SCAN", "program": "our DFT code", "energy_above_hull_meV_per_atom": 57, "magnetic_order": "antiferromagnetic", "kind_of_order_is_decided_in_this_method": false}, "notes_on_the_results": {"notes": ["The remaining notes are on the crystal's structure and ground state.", "The magnetic order is undecided, since the lowest states are too close to rank with confidence. DFT often gives a metal weak moments that the real one lacks, so this one's may not be real."]}, "run_times": {"this_property": ["Our DFT code, r²SCAN single point with Bader charges (20 atoms, 180 k-points, spin-polarised): 4.1 min on 16 vCPUs (AMD EPYC)."]}}